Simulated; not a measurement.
{"formula": "C9H20Br5N", "space_group": "I-4", "property": "piezoelectric response", "method": {"name": "r²SCAN+rVV10, from the Berry phases and stresses of strained cells, the Born charges and the vibrations at Γ, at 0 K, with the response to a field in r²SCAN", "program": "dft", "known_error": "In our tests of r²SCAN on three crystals like wurtzite, d₃₃ was 2 to 20% from the measured one, and a soft crystal's coefficients, or those whose electrons' and atoms' parts largely cancel, can be much further off."}, "notes": ["The H nuclei's zero-point motion is left out, and can change the response greatly where a hydrogen bond is short or a group of atoms turns easily.", "The coefficients are the independent ones of one domain, in Voigt's notation, with x along a and y in the plane of a and b. e is for a held strain, and d for a free crystal. Both change sign in the inverted crystal.", "The remaining notes are on the crystal's structure and ground state.", "In a crystal of molecules, the gap in r²SCAN+rVV10 was typically 35 to 45% narrower than by G₀W₀ in our tests."], "caution": "Some of these results are doubtful; see the notes after them.", "structure": {"cell": {"a": 8.029, "c": 12.366}, "sites": [["C", "2a", 0, 0, 0], ["C", "8g", 0.0174, 0.2208, 0.649], ["C", "8g", 0.109, 0.1116, 0.5689], ["H", "8g", 0.0306, 0.8021, 0.39], ["H", "8g", 0.0566, 0.8503, 0.7068], ["H", "8g", 0.0619, 0.6868, 0.6097], ["H", "8g", 0.1124, 0.2878, 0.6949], ["H", "8g", 0.1782, 0.1886, 0.5122], ["N", "2b", 0, 0, 0.5], ["Br", "2c", 0, 0.5, 0.25], ["Br", "8g", 0.0116, 0.8015, 0.0928]], "relaxed_in": "r²SCAN+rVV10", "starting_structure": "a measured one from the Crystallography Open Database"}, "values": {"largest_longitudinal_e_C_per_m2": 0.05, "largest_longitudinal_d_pC_per_N": null, "largest_shear_d_pC_per_N": null, "size_of_hydrostatic_d_pC_per_N": 0.0, "largest_longitudinal_g_mV_m_per_N": null, "largest_thickness_coupling_k2_percent": 0.3, "largest_shear_thickness_coupling_k2_percent": null, "largest_clamped_film_e31f_C_per_m2": 0.07, "largest_harvesting_figure_GPa": 0.11, "e_C_per_m2": {"e14": -0.04, "e15": 0.01, "e31": 0.04, "e36": -0.03}, "d_pC_per_N": null, "elastic_constants_GPa": {"C11": 17.0, "C12": 12.5, "C13": 9.7, "C33": 19.6, "C44": 4.1, "C66": 7.0, "C16": 0.7}}, "ground_state": {"method": "r²SCAN+rVV10", "program": "dft", "energy_above_hull_meV_per_atom": 114, "magnetic_order": "none"}, "notes_on_the_results": {"notes": ["Strain coefficients, for a free crystal, as calculated but too unsure to count: d₁₄ = −8.9, d₁₅ = 2.5, d₃₁ = 9.4 and d₃₆ = −6.5 pC/N.", "The longitudinal e is largest in size along (x, y, z) = (0.42, 0.70, 0.58), at −0.05 C/m². Of that, −0.04 comes from the electrons with the atoms held, and −0.01 from the atoms' shifts.", "A plate's most nearly longitudinal thickness vibration has a coupling k² of up to 0.3%, with the plate's normal along (x, y, z) = (0.37, 0.72, 0.58). Along it, the static permittivity with the cell held is 4.6, and the stiffness against stretching is 19 GPa. A shear thickness vibration's k² is too unsure to count as a result, since a small error in the forces would change it by more than a quarter.", "In a film that its substrate holds in the plane, the transverse coefficient e₃₁,f, which is the charge on its faces for a stretch in the plane, is up to 0.07 C/m² in size, with the film's normal along (x, y, z) = (0.36, 0.60, 0.72). With that normal, e₃₁,f is +0.07 C/m² for a stretch along (x, y, z) = (0.93, −0.18, −0.32), against +0.02 for one across that. Of the +0.07, +0.07 comes from the electrons with the atoms held, and 0.00 from the atoms' shifts. The harvesting figure e₃₁,f²/ε is up to 0.11 GPa, with the normal along (x, y, z) = (0.37, 0.61, 0.70), where the film's relative permittivity is 4.7.", "The strain coefficients d are too unsure to count one by one, since together they would change by more than a quarter with C₁₁, C₂₂, … C₆₆ each 1 GPa stiffer and the vibrations stiffer by their likely error. Most of that change comes from the vibrations, the lowest of which is at 49 cm⁻¹. So stiffened, the largest longitudinal d would be 3.1 pC/N, a plate's largest voltage coefficient g would be 78.2 mV m/N and the largest shear coefficient would be 6.7 pC/N. The crystal isn't polar, so an equal pressure on all sides gives no polarisation.", "No total e here reaches 0.1 C/m², and two programs' values can differ by 0.02 C/m², so e and the figures that follow from it are rough.", "Those oversensitive figures came out as follows: the shear k² 1.0%, the largest longitudinal d 6.5 pC/N, a plate's largest g 158.3 mV m/N and the largest shear coefficient 19.8 pC/N.", "The lowest vibration at Γ, at 49 cm⁻¹, is too near zero to tell whether the crystal would distort."]}, "run_times": {"this_property": ["r²SCAN+rVV10 finite-difference Γ-point phonons with their ground state (35 atoms, 3×3×3 k-mesh): 5.5 min on 16 vCPUs (Intel Xeon).", "r²SCAN DFPT permittivity and Born charges with their ground state (35 atoms, 3×3×3 k-mesh, further k-points of its own for the field's response): 24 s on 16 vCPUs (Intel Xeon).", "r²SCAN+rVV10 single point with Berry-phase polarisation (35 atoms, 3×3×3 k-mesh): 12 s on 4 vCPUs (Intel Xeon).", "r²SCAN+rVV10 single point with Berry-phase polarisation, 4 runs (35 atoms, 3×3×3 k-mesh): 6 to 10 s each on 16 vCPUs (Intel Xeon), summing to 31 s.", "Together these used 1.7 vCPU-hours."]}}